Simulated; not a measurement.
{"formula": "YCrO4", "space_group": "I4_122", "property": "electronic permittivity and Born charges", "method": {"name": "HSE06 perturbation theory, with the ions held, on the structure from r²SCAN+U (U = 1 eV on Cr), in its magnetic order", "program": "dft", "known_error": "In our tests of HSE06 on 15 magnetic insulators, beside four in which it gave no value or didn't finish, the electronic permittivity was typically 6% from the measured one, and no crystal's mean error was much over 10%, except in two compounds of Eu, whose values were 20 and 51% too high."}, "notes": ["The indices and the reflectance, at normal incidence, hold well below the gap and above the vibrations, and the polarisability is by Clausius and Mossotti's relation. A single permittivity is a mean over directions, and the single index and the reflectance follow from the mean electronic permittivity. The principal indices are listed lowest first, and the birefringence is their spread.", "Tensors have x along a and y in the plane of a and b, and a Born tensor is that of the atom at its site's listed position, with a row for each direction of the field.", "The structure's stability wasn't tested in HSE06.", "The remaining notes are on the crystal's structure and ground state.", "r²SCAN+U can choose the wrong magnetic order, or give one to a crystal that really has none.", "With a U, an order of the d orbitals can distort a crystal far more than it really does."], "caution": "Some of these results are doubtful; see the notes after them.", "values": {"electronic_permittivity": 4.04, "refractive_index": 2.01, "principal_refractive_indices": [1.936, 1.936, 2.152], "birefringence": 0.216, "reflectance_below_the_gap": 0.113, "electronic_polarisability_Å3_per_formula_unit": 9.5, "electronic_permittivity_tensor": [[3.75, 0, 0], [0, 3.75, 0], [0, 0, 4.63]], "born_charges_e": [{"site": "Y", "mean": 4.45, "tensor": [[4.15, -0.18, 0], [-0.18, 4.15, 0], [0, 0, 5.06]]}, {"site": "Cr", "mean": 3.96, "tensor": [[3.33, 0.44, 0], [0.44, 3.33, 0], [0, 0, 5.21]]}, {"site": "O", "mean": -2.1, "tensor": [[-0.83, 0.18, 0.07], [0.1, -2.91, -1.19], [-0.01, -1.16, -2.57]]}]}, "structure": {"cell": {"a": 7.114, "c": 6.245}, "sites": [["Y", "4a", 0, 0, 0], ["Cr", "4b", 0, 0, 0.5], ["O", "16g", 0.0049, 0.6828, 0.9237]], "relaxed_in": "r²SCAN+U (U = 1 eV on Cr)", "starting_structure": "a measured one from the Crystallography Open Database"}, "ground_state": {"method": "r²SCAN+U", "program": "dft", "energy_above_hull_meV_per_atom": 0, "magnetic_order": "ferromagnetic"}, "notes_on_the_results": {"notes": ["Where the gap without exact exchange is narrow or closed, as it is here, HSE06's electronic permittivity can be far off.", "The remaining notes are on the crystal's structure and ground state.", "The crystal's structure is within 0.1 Å of space group I4_1/amd.", "The crystal's relaxation began in space group I4_1/amd with 12 atoms in the primitive cell, and didn't keep that symmetry.", "In our tests on oxides of tetravalent or pentavalent Cr, so narrow a gap in r²SCAN with a U was typically a quarter of HSE06's. So it may be several times too narrow, though the only one that we could set against measurement was too wide."]}, "run_times": {"this_property": ["HSE06 single point (12 atoms, 45 k-points, spin-polarised): 4.8 min on 16 vCPUs (AMD EPYC).", "HSE06 DFPT permittivity and Born charges with their ground state (12 atoms, 45 k-points, spin-polarised): 15 min on 32 vCPUs (AMD EPYC).", "Together these used 9.3 vCPU-hours."]}}